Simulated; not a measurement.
{"formula": "CrN", "space_group": "Cmcm", "property": "Bader charges", "method": {"name": "r²SCAN, with Bader's analysis of the density", "program": "our DFT code", "known_error": "In our tests on over 100 crystals, our DFT code's and VASP's mean charges of an element differed by 0.01 e in the median, and by about 0.3 e at most, in perchlorates, where our DFT code's match a calculation with all the electrons."}, "notes": ["A Bader charge is not an oxidation state: in a salt it's usually smaller, and in an alloy it also counts how the atoms share the space.", "Our own script averages the atoms' charges, and gives any maximum of the density on a bond between two like atoms of a non-metal or metalloid to those atoms.", "The remaining notes are on the crystal's structure and ground state.", "The crystal's structure is within 0.1 Å of space group P6_3/mmc.", "r²SCAN can choose the wrong magnetic order, or give one to a crystal that really has none."], "caution": "The crystal's structure or ground state is in some doubt; see the notes after the results.", "values": {"mean_charges_e": {"Cr": 1.56, "N": -1.56}, "mean_basin_volumes_Å3": {"Cr": 7.6, "N": 10.1}}, "structure": {"cell": {"a": 2.844, "b": 4.992, "c": 4.983}, "sites": [["Cr", "4a", 0, 0, 0], ["N", "4c", 0, 0.3297, 0.25]], "relaxed_in": "r²SCAN", "starting_structure": "a calculated one from the Open Quantum Materials Database"}, "ground_state": {"method": "r²SCAN", "program": "our DFT code", "energy_above_hull_meV_per_atom": 22, "magnetic_order": "antiferromagnetic"}, "notes_on_the_results": {"notes": ["The remaining notes are on the crystal's structure and ground state.", "The crystal's relaxation began in space group Pnma with 8 atoms in the primitive cell, and ended within 0.03 Å of the higher symmetry of space group Cmcm.", "The crystal lies 22 meV per atom above another structure of this formula, a measured one (COD 9016422) in space group Fm-3m.", "In its magnetic order, a distortion shifts atoms by up to 0.06 Å, which is averaged out in the structure that is given.", "Without a U, the gap in r²SCAN of a compound with moments on an open d shell can be several times too narrow."]}, "run_times": {"this_property": ["Our DFT code, r²SCAN single point with Bader charges (16 atoms, 256 k-points, spin-polarised): 22 s on 16 vCPUs (AMD EPYC)."]}}